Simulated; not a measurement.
{"material": "amorphous Ge₁₉Se₄₇S₂₂Te₁₂", "nominal_atomic_percent": {"Ge": 19.0, "S": 22.0, "Se": 47.0, "Te": 12.0}, "how_its_cells_were_made": "A learned potential (a NEP) cooled 6 melts of about 100 atoms (starting temperature 1200 K) at 0.7 K/ps, under 0.3 GPa, and another, PET-MAD, annealed them. VASP, in r²SCAN+rVV10 without spin, then relaxed each glass's atoms and volume at 0 K. The melts were cooled under a load, which was chosen to bring six trial glasses near their measured densities. So fast a quench leaves more disorder than a real glass has, and the composition may really crystallise or unmix.", "cell": "Number 4 of 6. One cell's values scatter about the glass's.", "atoms_in_the_cell": {"Ge": 19, "S": 22, "Se": 47, "Te": 12}, "structure": {"method": "A learned potential's quench, last relaxed in r²SCAN+rVV10 by our DFT code.", "cubic_cell_side_angstrom": 14.522, "positions_angstrom": {"Ge": [[4.08, 12.56, 10.15], [6.13, 14.51, 1.66], [1.54, 14.38, 8.67], [6.37, 5.83, 7.99], [1.8, 7.54, 11.45], [8.31, 9.22, 0.07], [7.35, 6.13, 1.25], [9.21, 6.14, 8.58], [13.5, 11.19, 0.44], [10.28, 2.71, 8.66], [12.95, 4.0, 6.86], [8.04, 11.76, 2.51], [3.83, 1.99, 1.97], [13.11, 3.97, 3.37], [13.61, 1.52, 9.1], [4.59, 5.3, 3.3], [3.27, 5.31, 9.29], [3.66, 6.05, 6.0], [13.56, 2.68, 0.32]], "S": [[8.18, 5.29, 6.79], [12.03, 9.46, 0.32], [11.46, 2.26, 1.02], [5.92, 12.3, 1.9], [5.23, 7.39, 6.89], [5.04, 4.14, 8.57], [8.25, 0.41, 1.17], [9.13, 11.21, 0.61], [4.54, 4.12, 5.2], [3.18, 12.41, 3.94], [6.62, 6.22, 3.35], [12.21, 6.12, 6.92], [7.39, 6.53, 9.83], [14.38, 4.34, 1.59], [5.89, 7.0, 14.3], [4.66, 0.19, 9.79], [0.63, 0.77, 10.52], [0.12, 8.52, 8.6], [11.66, 5.7, 3.57], [2.18, 3.91, 10.66], [10.7, 4.77, 9.5], [13.96, 3.7, 8.81]], "Se": [[12.4, 12.72, 1.86], [7.92, 4.01, 12.99], [8.4, 9.5, 7.68], [13.21, 9.89, 9.74], [5.96, 9.1, 0.49], [11.22, 12.16, 7.47], [14.43, 6.93, 10.1], [3.59, 0.81, 7.95], [10.64, 13.66, 13.67], [3.69, 9.96, 12.84], [10.35, 10.47, 11.86], [11.1, 2.54, 6.43], [5.46, 1.27, 3.55], [8.01, 2.06, 8.98], [1.49, 9.81, 11.89], [2.0, 12.11, 9.09], [12.04, 1.87, 3.12], [14.29, 0.3, 7.16], [12.84, 6.93, 4.96], [9.33, 7.43, 1.28], [13.4, 3.52, 12.62], [7.93, 13.09, 6.96], [1.81, 6.21, 13.43], [7.65, 3.85, 0.82], [13.37, 7.79, 14.3], [12.78, 14.2, 12.83], [0.06, 3.71, 5.18], [2.71, 9.8, 6.22], [3.54, 10.27, 4.03], [8.73, 8.81, 12.29], [11.46, 1.12, 9.97], [3.89, 7.34, 10.35], [1.85, 5.72, 7.43], [13.25, 11.97, 8.75], [1.71, 1.25, 2.73], [5.56, 10.86, 9.38], [4.61, 0.84, 0.04], [11.55, 4.87, 13.02], [13.86, 12.1, 12.76], [7.35, 9.95, 3.9], [10.28, 8.27, 8.39], [1.06, 10.36, 1.23], [3.13, 4.42, 12.56], [3.84, 4.29, 1.32], [9.96, 3.08, 12.55], [3.0, 6.96, 3.93], [11.63, 12.83, 5.27]], "Te": [[0.34, 7.98, 1.81], [0.31, 10.18, 5.38], [3.95, 12.46, 12.74], [9.09, 14.04, 3.26], [0.8, 12.73, 4.6], [7.45, 1.07, 6.73], [11.55, 10.87, 3.52], [0.56, 0.57, 0.56], [5.76, 11.7, 7.01], [8.84, 14.19, 12.0], [9.28, 9.05, 5.26], [9.26, 12.04, 10.25]]}}, "density": {"method": "The volume that VASP's r²SCAN+rVV10 gave after the learned potential's quench.", "known_error": "It was about 4% under the measured density in 32 chalcogenide glasses and films.", "g_per_cm3": 3.97}, "thermal_conductivity": {"method": "Calculated by the harmonic theory of Allen and Feldman, in r²SCAN+rVV10 without spin, by our plane-wave PAW DFT code. That relaxed the cell's atoms again at its volume, to 0.003 eV/Å, and found its force constants by perturbation theory, at 300 eV and Γ. They were interpolated to 4×4×4 wavevectors, with the long-ranged forces of the Born charges. A mode's diffusivity sums its couplings to the others by the heat flux, and we gave that sum's delta function a Gaussian's standard deviation of 0.42 meV, which is four spacings of the lower half of the modes. The modes have Bose–Einstein statistics, and the structure is frozen at every temperature. Anharmonicity, the long free paths of sound waves, any electrons' heat and a film's interfaces are left out.", "known_error": "It usually reads low, and it failed its check on changes. For about 35 chalcogenide glasses and films at room temperature, it gave a median of about 0.75 of the measured value, and 0.6 to 1.15 for eight in ten. Most bulk selenides read about 0.7, as did Ge₂Sb₂Te₅, the best-measured film, while one laboratory's films and two Te-rich glasses mostly read high. It followed the changes among bulk Ge–Ga–Se glasses, but among like tellurides it did worse than assuming none. Other temperatures are unchecked, and many such glasses soften or crystallise below 600 K.", "at_300_k_w_per_m_k": 0.118, "along_x_y_and_z_at_300_k_w_per_m_k": [0.127, 0.111, 0.117], "by_temperature_w_per_m_k": {"100 K": 0.108, "150 K": 0.114, "200 K": 0.116, "250 K": 0.118, "300 K": 0.118, "400 K": 0.119, "500 K": 0.12, "600 K": 0.12}}, "dielectric_response": {"method": "Perturbation theory in r²SCAN+rVV10 by our DFT code, on one shifted k-point, with the ions' part from the harmonic modes at Γ. One soft mode can dominate that part in a cell.", "known_error": "These weren't checked against measurements, and defect levels in a quenched cell's gap can inflate them. In 99 chalcogenide cells the electronic constant was a median 6% above that of a method in VASP, and the static one 9%.", "electronic_dielectric_constant": 6.43, "static_dielectric_constant": 8.33, "mean_born_charges_e": {"Ge": 2.49, "S": -1.17, "Se": -0.55, "Te": 0.34}}, "run_times": ["r²SCAN+rVV10 relaxation, perturbation theory with a field and Allen–Feldman sums in our DFT code (100 atoms): 1,081 s on 16 vCPUs (AMD EPYC)."]}